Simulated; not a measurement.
{"formula": "Dy6IrO12", "space_group": "R-3", "property": "effective masses", "method": {"name": "r²SCAN without spin–orbit coupling or phonons, as the bare bands' conductivity masses, averaged over each edge's carriers at 300 K", "program": "Our DFT code and BoltzTraP2 26.3.1"}, "notes": ["A carrier's mass is the harmonic mean over directions.", "The distance to the next band is the least at one k-point, among the states within 0.1 eV of the edge.", "The masses are averaged over magnetic domains.", "Spin–orbit coupling on its heavy atoms can change the masses markedly.", "Real 4f levels, which are left out, can lie within the gap, and then take the place of a band edge.", "The moments are held in their order, which a real crystal may have lost at 300 K. Another order, even of nearly the same energy, can halve or double a heavy mass.", "The remaining notes are on the crystal's structure and ground state.", "Dy is calculated as trivalent, with its 4f electrons held in the core, so their moment and levels are left out. Its PAW file is pslibrary's, regenerated with an added f projector that was set by agreement with VASP.", "With spin–orbit coupling a gap in r²SCAN is usually too narrow, so it needn't be nearer the real one than the gap without.", "The ground state's values with spin–orbit coupling are our DFT code's without it, plus the changes that VASP finds in r²SCAN, since our DFT code can't add it with our PAW files that hold 4f electrons in the core.", "The magnetic orders were compared without spin–orbit coupling, which is strong on Ir, and can change which is lowest.", "r²SCAN can choose the wrong magnetic order, or give one to a crystal that really has none."], "caution": "Some of these results are doubtful; see the notes after them.", "values": {"electron_mass_mₑ": 23, "electron_masses_by_direction_mₑ": {"in the ab plane": 20, "along c": 30}, "electron_density_of_states_mass_mₑ": 13, "effective_density_of_conduction_states_at_300_K_per_cm3": 1.1e+21, "distance_to_the_next_conduction_band_of_its_spin_eV": 0.01, "hole_mass_mₑ": 4.6, "hole_masses_by_direction_mₑ": {"in the ab plane": 4.1, "along c": 6.1}, "hole_density_of_states_mass_mₑ": 4.8, "effective_density_of_valence_states_at_300_K_per_cm3": 2.6e+20, "distance_to_the_next_valence_band_of_its_spin_eV": 0.02}, "structure": {"cell": {"a": 9.743, "c": 9.305}, "sites": [["Dy", "18f", 0.0431, 0.2554, 0.6437], ["Ir", "3a", 0, 0, 0], ["O", "18f", 0.0336, 0.2239, 0.4011], ["O", "18f", 0.0414, 0.1864, 0.8892]], "relaxed_in": "r²SCAN", "starting_structure": "a calculated one from the Alexandria database"}, "ground_state": {"method": "r²SCAN", "program": "our DFT code", "energy_above_hull_meV_per_atom": 0, "magnetic_order_without_4f_moments": "antiferromagnetic"}, "notes_on_the_results": {"notes": ["HSE06 puts a band edge in another valley, so the masses may differ from these.", "The gap of these bands, 1.04 eV, is well under HSE06's, 2.10, so their edges may be other states than the real ones, or have other shapes.", "The magnetic cell is twice as large as the crystal's primitive cell. That folds the bands, so the next band can be the same one, brought from another wavevector.", "The remaining notes are on the crystal's structure and ground state.", "The ground state's band edges weren't searched for again with spin–orbit coupling, so its gap with that may be too wide.", "Without a U, the gap in r²SCAN of a compound with moments on an open d shell can be several times too narrow."], "on_the_method": {"known_error": "We have no test on magnets or on bands as narrow as its electrons' and holes', whose masses depend strongly on the functional, and whose real carriers often hop as small polarons."}}, "run_times": {"this_property": ["Our DFT code, r²SCAN single point with band energies, 6 runs (38 atoms, 80 k-points, spin-polarised): from 98 s (bands at 71 k-points) to 3.5 min (bands at 297 k-points) on 16 vCPUs (Intel Xeon), summing to 16 min.", "BoltzTraP2, band interpolation and Boltzmann transport (38 atoms, 20 bands, 332 irreducible k-points): 6 s on 4 vCPUs (AMD EPYC).", "Together these used 4.2 vCPU-hours."]}}